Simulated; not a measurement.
{"formula": "LaAgSe2", "space_group": "P2_1/c", "property": "spin–orbit splittings at the band edges", "method": {"name": "r²SCAN with spin–orbit coupling", "program": "dft", "known_error": "In our tests on 11 semiconductors with no atom heavier than tellurium, r²SCAN's split-off energies were typically 5% under the measured ones (in Carrier and Wei, arXiv:cond-mat/0403409), while its gaps are usually too narrow, and its spin splittings have had only one test against measurement (Sakano et al., arXiv:1205.3005)."}, "notes": ["The bands, and so the gap, were made self-consistent with spin–orbit coupling, with no atom moved.", "The crystal has an inversion, which with time reversal keeps every level twofold, so no band's spins are split.", "The remaining notes are on the crystal's structure and ground state.", "r²SCAN+rVV10 puts Cu's and Ag's filled d levels too high, so such a compound's gap is typically 0.6 to 1.1 eV too narrow, and can close."], "caution": "Some of these results are doubtful; see the notes after them.", "structure": {"cell": {"a": 7.015, "b": 7.709, "c": 7.458, "beta": 98.64}, "sites": [["Ag", "4e", 0.0821, 0.1635, 0.0457], ["La", "4e", 0.306, 0.5474, 0.2017], ["Se", "4e", 0.104, 0.6057, 0.794], ["Se", "4e", 0.4343, 0.2312, 0.9945]], "relaxed_in": "r²SCAN+rVV10", "starting_structure": "a calculated one from the Alexandria database"}, "values": {"r²SCAN_gap_without_the_coupling_eV": 1.37, "r²SCAN_gap_with_the_coupling_eV": 1.32, "valence_top_at": "Γ", "conduction_bottom_at": "Γ", "valence_spin_splitting_meV": 0, "valence_spin_splitting_coefficient_α_eV_Å": 0, "conduction_spin_splitting_meV": 0, "conduction_spin_splitting_coefficient_α_eV_Å": 0}, "ground_state": {"method": "r²SCAN+rVV10", "program": "dft", "energy_above_hull_meV_per_atom": 0, "magnetic_order": "none"}, "notes_on_the_results": {"notes": ["Without the coupling, the valence edge at Γ has three levels within 595 meV. With it, the second pair of levels there lies 276 meV lower than the first, and the third 691 meV lower. The closest fit to one threefold level has a split-off energy of 302 meV. That doesn't count as a value, since levels so far apart may be unrelated, and fit by chance.", "Without the coupling, the conduction edge isn't a threefold level that lies clear of the other bands, so it gets no split-off energy."]}, "run_times": {"this_property": ["r²SCAN single point (16 atoms, 24 k-points): 16 s on 4 vCPUs (AMD EPYC).", "r²SCAN single point (16 atoms, 96 k-points): 12 s on 16 vCPUs (AMD EPYC).", "r²SCAN single point with band energies (16 atoms, 24 k-points, bands at 80 k-points): 18 s on 16 vCPUs (AMD EPYC).", "r²SCAN single point with band energies (16 atoms, 24 k-points, bands at 5 k-points): 14 s on 4 vCPUs (AMD EPYC).", "r²SCAN+SOC single point with band energies (16 atoms, 24 k-points, with a search for the band edges over many further k-points): 28 s on 16 vCPUs (AMD EPYC).", "Together these used 17 vCPU-minutes."]}}